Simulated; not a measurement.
{"formula": "Ag2NiCrF7", "space_group": "Imma", "property": "magnetic ground state among collinear orders", "method": {"name": "r²SCAN+U (U = 2.4 eV on Ni and 1 eV on Cr)", "program": "dft", "known_error": "On oxides and halides with a U in our tests, it told rightly whether a magnet has a net moment or is an antiferromagnet in 158 of 184, missed measured ordered moments by 0.3 μB on average, and gave an order to 10 of 11 that really have none. Its competing phases and elements may have used any of our builds. Put on one zero, their energies agreed within 0.13 meV per atom in nine of ten, but about one magnetic run in fifty ended in another state."}, "notes": ["The moments are spins alone, and a site's is that within a sphere whose radius is about 0.4 of its atom's shortest bond.", "In our tests on five chlorides and bromides, the gap in r²SCAN with a U was up to 1.5 eV too narrow. We have tested no fluoride, whose gap may be several eV too narrow."], "caution": "Some of these results are doubtful; see the notes after them.", "values": {"magnetic_order": "ferrimagnetic", "kind_of_order_is_decided_in_this_method": false, "net_moment_μB_per_formula_unit": 1.0, "magnetisation_T": 0.081, "site_moments_μB": {"Ni": -1.74, "Cr": 2.39}, "list_of_orders": [{"order": "the ground state's order (spins opposed in none of the Cr–Cr pairs at 3.67 Å, all of the Cr–Ni pairs at 3.69 Å and none of the Ni–Ni pairs at 5.16 Å)", "energy_meV_per_magnetic_atom": -2.5}, {"order": "spins opposed in half of the Cr–Cr pairs at 3.67 Å, 3/4 of the Cr–Ni pairs at 3.69 Å and half of the Ni–Ni pairs at 5.16 Å", "energy_meV_per_magnetic_atom": -2.3}, {"order": "spins opposed in all of the Cr–Cr pairs at 3.67 Å, half of the Cr–Ni pairs at 3.69 Å and none of the Ni–Ni pairs at 5.16 Å", "energy_meV_per_magnetic_atom": -2.1}, {"order": "parallel spins", "energy_meV_per_magnetic_atom": 0}]}, "structure": {"cell": {"a": 7.351, "b": 10.281, "c": 7.584}, "sites": [["Ag", "4a", 0, 0, 0], ["Ag", "4c", 0.25, 0.25, 0.25], ["Ni", "4b", 0, 0, 0.5], ["Cr", "4d", 0.25, 0.25, 0.75], ["F", "4e", 0, 0.25, 0.8305], ["F", "8h", 0, 0.0961, 0.274], ["F", "16j", 0.2011, 0.1207, 0.5778]], "relaxed_in": "r²SCAN+U (U = 2.4 eV on Ni and 1 eV on Cr)", "starting_structure": "a calculated one from the Materials Project"}, "ground_state": {"method": "r²SCAN+U", "program": "dft", "energy_above_hull_meV_per_atom": 9}, "notes_on_the_results": {"notes": ["By their coarse meshes of k-points, the list's energies can be several meV off.", "The magnetic order is undecided, since the lowest states are too close to rank with confidence. One of them has opposed spins and no net moment, and the values are for another. Spins are opposed in all of the Cr–Ni pairs at 3.68 Å and in none of the Ni–Ni pairs at 5.14 Å. The pairs that F bridges at over 140° are Cr–F–Cr at 3.68 Å (143°), all parallel; and Cr–F–Ni at 3.68 Å (140°), all opposed.", "This is the lowest state found from 12 collinear starts. The list's distances and energies, per Ni or Cr atom, are from rougher runs with fewer k-points, on the structure relaxed from parallel spins. With the two compared states relaxed and with the full k-points, this state lies 3.1 meV per Ni or Cr atom below parallel spins. The gap depends on the order: in r²SCAN+U and on the same k-points, another state, with opposed spins and no net moment, has a gap that is 0.21 eV wider. The list leaves out further states, from −2.1 up."]}}